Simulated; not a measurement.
{"formula": "InGaAs2", "space_group": "I-42d", "property": "point defect", "of": {"defect": "As on Ga's site"}, "method": {"name": "HSE06 supercell at one k-point, with the atoms held where r²SCAN+rVV10 left them after a search in PBEsol, and corrected for its size", "program": "VASP 6.6.1, with our DFT code for the band gap and the permittivities, our DFT code for the step to the valence-band top, and pydefect 0.10.1 for the correction", "known_error": "This sort of defect wasn't checked systematically, but donors' levels deeper than 0.1 eV were 0.3 eV from measured ones on average, and anion vacancies' 0.5 eV. Any check of this hybrid's levels against measurement, here or in the notes, used r²SCAN's step from the supercell's highest filled level to the valence-band top. None was repeated with the hybrid's own step, which is used here. That step is calculated in our DFT code, and is taken to be the same in VASP."}, "notes": ["Charges from +2 to 0 were calculated, in a supercell of 48 atoms whose images lie 11.0 Å apart. There, at one mean-value k-point, away from Γ, VASP relaxed seven defect structures with PBEsol, and then, with r²SCAN+rVV10, the best at each charge that the defect held. A relaxation stops, often at its first step in the second functional, once it is predicted to gain under 4 meV more in the first or 8 meV in the second, and that gain is counted. One that runs out of steps may have up to 50 meV left. The size correction (after Kumagai and Oba) uses a static permittivity of 13.8 to 13.9 by axis, from our DFT code's perturbation theory with r²SCAN. That functional gives this crystal a direct gap of only 0.53 eV, so the permittivity is a rough one, from a coarse k-mesh that avoids the points of high symmetry.", "Only the nearest neighbours are listed, so longer bonds may be left out."], "caution": "Some of these results are doubtful; see the notes after them.", "structure": {"cell": {"a": 5.875, "c": 11.654}, "sites": [["In", "4a", 0, 0, 0], ["Ga", "4b", 0, 0, 0.5], ["As", "8d", 0.2757, 0.25, 0.125]], "relaxed_in": "r²SCAN+rVV10", "starting_structure": "a calculated one from the Alexandria database"}, "values": {"host_band_gap_eV": 0.86, "stable_charges": [2, 1, 0], "further_charges_may_be_stable": true, "transition_levels": [{"charges": "+2/+1", "above_valence_band_eV": 0.49, "below_conduction_band_eV": 0.37}, {"charges": "+1/0", "above_valence_band_eV": 0.84, "below_conduction_band_eV": 0.02}]}, "ground_state": {"method": "r²SCAN+rVV10", "program": "our DFT code", "energy_above_hull_meV_per_atom": 8, "magnetic_order": "none"}, "notes_on_the_results": {"notes": ["VASP then ran HSE06 on three of the defect's structures and on the perfect cell, with the atoms held. Those are the states that were stable in r²SCAN or might become so, and the hybrid hasn't tested any other charge. The valence-band top is the perfect cell's highest level, moved by HSE06's own step from its k-point to the true top, and the gap of 0.9 eV is HSE06's by our DFT code. The step from the perfect cell's highest filled level to the valence-band top is 0.23 eV, by two HSE06 runs in our DFT code on r²SCAN+rVV10's structures: the perfect supercell at its one k-point, and the crystal's own cell on a k-mesh. Having only one k-point shifts that level, usually downwards through the exact exchange, and counting the step from it cancels that error.", "As the Fermi level rises through the gap, the defect's charge goes from +2 to +1, then 0. (+2/+1) lies 0.49 eV above the valence-band top and 0.37 eV below the conduction-band bottom. (+1/0) lies 0.84 eV above the valence-band top and 0.02 eV below the conduction-band bottom. No negative state was found to be stable in the gap.", "Counting from the valence-band top, the study from r²SCAN+rVV10's energies, in the same gap, has (+2/+1) at 0.35 eV; (+1/0) at 0.73 eV.", "At a charge of +2, it has 4 As at 2.47 Å, where Ga had 4 As at 2.45 Å. At a charge of +1, with one unpaired electron and 74% of the atoms' spin on five As, it has 4 As at 2.53 Å, where Ga had 4 As at 2.45 Å. At a charge of 0, it has 4 As at 2.56 to 2.60 Å, where Ga had 4 As at 2.45 Å.", "No run was made at a negative charge, since the search stops where PBEsol shows no level of the defect's own for more electrons, so such a state isn't ruled out.", "The remaining notes are on the crystal's structure and ground state.", "Only estimates put some other structures of this formula higher, so one may still be lower. They rest partly on a stored DFT result in our DFT code's r²SCAN, shifted by a fit to the scale of our DFT code's r²SCAN+rVV10, and partly on a structure that a learned potential relaxed, and DFT didn't.", "At its size, the gap in r²SCAN+rVV10 is typically 20 to 40% too narrow, by our tests, and can be under half the real one."]}, "run_times": {"this_property": ["Our DFT code, r²SCAN single point, 2 runs (8 atoms): 7 s (75 k-points) and 13 s (200 k-points) on 4 vCPUs (AMD EPYC).", "Our DFT code, r²SCAN single point with band energies, 3 runs (8 atoms): from 10 s (5×5×5 k-mesh, bands at 4 k-points) to 21 s (147 k-points, bands at 70 k-points) on 4 vCPUs (AMD EPYC), summing to 42 s.", "Our DFT code, HSE06 single point (8 atoms, 75 k-points): 31 s on 16 vCPUs (AMD EPYC).", "Our DFT code, r²SCAN DFPT permittivity and Born charges with their ground state (8 atoms, 75 k-points): 9.6 min on 4 vCPUs (AMD EPYC).", "Our DFT code, r²SCAN DFPT Γ-point phonons with their ground state (8 atoms, 75 k-points): 8.4 min on 16 vCPUs (AMD EPYC).", "pydefect, finite-size charge corrections, 8 runs: 2 to 3 s each on 4 vCPUs (AMD EPYC), summing to 19 s.", "Our DFT code, HSE06 single point of the perfect supercell for the step to the valence-band top (48 atoms, 1 k-point): 11 s on 16 vCPUs (Intel Xeon).", "Our DFT code, HSE06 single point with band edges for the step to the valence-band top (8 atoms, 125 k-points): 9 s on 16 vCPUs (Intel Xeon).", "Its runs, timed or not, include those on the perfect crystal, and the semilocal search for the defect's structures."]}}